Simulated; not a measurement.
{"formula": "Cd3SiO5", "space_group": "P4/nmm", "property": "elastic stiffness", "method": {"name": "r²SCAN, from the stresses under strains of about 1% with the atoms relaxed, at 0 K", "program": "dft", "known_error": "In our tests of r²SCAN on semiconductors and insulators without moments, the bulk modulus was typically 6% from the measured one (167 crystals), and the shear modulus 4%, mostly too high (57)."}, "notes": ["The constants are the independent ones, in Voigt's notation, with x along a and y in the plane of a and b.", "The first three moduli are a polycrystal's, as Hill's means of Reuss's and Voigt's bounds, and they give the sound speeds and the Debye temperature. The hydrostatic bulk modulus is a single crystal's, in the limit of zero pressure. The minimum conductivity is Cahill's estimate of what vibrations alone would carry in the same solid fully disordered, at high temperature, and isn't the crystal's.", "An elastically stable crystal can still have unstable vibrations.", "The remaining notes are on the crystal's structure and ground state.", "The gap of an oxide of Zn, Cd, In or tetravalent Sn in r²SCAN is often half the real one."], "structure": {"origin_choice": 2, "cell": {"a": 6.827, "c": 4.997}, "sites": [["Cd", "2c", 0.25, 0.25, 0.4647], ["Cd", "4d", 0, 0, 0], ["Si", "2b", 0.75, 0.25, 0.5], ["O", "2c", 0.25, 0.25, 0.8938], ["O", "8i", 0.25, 0.5607, 0.3008]], "relaxed_in": "r²SCAN", "starting_structure": "a calculated one from the Materials Project"}, "values": {"bulk_modulus_GPa": 140, "shear_modulus_GPa": 44.7, "young_modulus_GPa": 121, "poisson_ratio": 0.36, "elastically_stable": true, "elastic_constants_GPa": {"C11": 206, "C12": 82.3, "C13": 123, "C33": 194, "C44": 55.6, "C66": 30.9}, "density_g_per_cm3": 6.35, "hydrostatic_bulk_modulus_GPa": 139, "bulk_modulus_bounds_GPa": [139, 140], "shear_modulus_bounds_GPa": [42.5, 46.9], "universal_anisotropy_index": 0.52, "bulk_over_shear_modulus": 3.13, "young_moduli_along_x_y_z_GPa": [128, 128, 88.4], "linear_compressibilities_along_x_y_z_per_TPa": [2.77, 2.77, 1.64], "longitudinal_sound_speed_km_per_s": 5.6, "transverse_sound_speed_km_per_s": 2.65, "mean_sound_speed_km_per_s": 2.99, "debye_temperature_K": 379, "minimum_lattice_thermal_conductivity_W_per_m_K": 1.1}, "ground_state": {"method": "r²SCAN", "program": "dft", "energy_above_hull_meV_per_atom": 1, "magnetic_order": "none"}, "run_times": {"this_property": ["r²SCAN relaxation in a fixed cell for the elastic constants, 4 runs (18 atoms, 72 k-points): from 12 s to 17 s (both of those: 4 steps) on 16 vCPUs (AMD EPYC), summing to 58 s."]}}